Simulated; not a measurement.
{"formula": "MgV8O20", "space_group": "Pm", "property": "Bader charges", "method": {"name": "r²SCAN+U+rVV10 (U = 1 eV on V), with Bader's analysis of the density", "program": "our DFT code", "known_error": "In our tests on over 100 crystals, our DFT code's and VASP's mean charges of an element differed by 0.01 e in the median, and by about 0.3 e at most, in perchlorates, where our DFT code's match a calculation with all the electrons."}, "notes": ["Sites are numbered by element in the order of the structure's list, and are given only where an element's atoms differ by 0.05 e or more.", "A Bader charge is not an oxidation state: in a salt it's usually smaller, and in an alloy it also counts how the atoms share the space.", "Our own script averages the atoms' charges, and gives any maximum of the density on a bond between two like atoms of a non-metal or metalloid to those atoms.", "Electrons between the atoms, as in an electride, count as an atom's unless the density has a maximum there.", "The remaining notes are on the crystal's structure and ground state.", "r²SCAN+U+rVV10 can choose the wrong magnetic order, or give one to a crystal that really has none.", "A U can give moments to a compound with one d electron that really has none, as it does the metal SrVO₃, and VO₂, whose ions really pair."], "caution": "The crystal's structure or ground state is in some doubt; see the notes after the results.", "structure": {"cell": {"a": 9.855, "b": 3.591, "c": 9.905, "beta": 88.71}, "sites": [["Mg", "1a", 0.0323, 0, 0.0374], ["V", "1a", 0.1274, 0, 0.7146], ["V", "1a", 0.3275, 0, 0.1156], ["V", "1a", 0.6292, 0, 0.1921], ["V", "1a", 0.8111, 0, 0.8066], ["V", "1b", 0.1837, 0.5, 0.3267], ["V", "1b", 0.3756, 0.5, 0.6906], ["V", "1b", 0.684, 0.5, 0.5959], ["V", "1b", 0.8717, 0.5, 0.2498], ["O", "1a", -0.0046, 0, 0.844], ["O", "1a", 0.0406, 0, 0.5839], ["O", "1a", 0.1832, 0, 0.256], ["O", "1a", 0.2322, 0, -0.0176], ["O", "1a", 0.3243, 0, 0.67], ["O", "1a", 0.497, 0, 0.0658], ["O", "1a", 0.5349, 0, 0.323], ["O", "1a", 0.6842, 0, 0.656], ["O", "1a", 0.751, 0, 0.9575], ["O", "1a", 0.8223, 0, 0.2532], ["O", "1b", 0.0123, 0.5, 0.3666], ["O", "1b", 0.1796, 0.5, 0.7439], ["O", "1b", 0.262, 0.5, 0.4645], ["O", "1b", 0.3234, 0.5, 0.1759], ["O", "1b", 0.4579, 0.5, 0.8247], ["O", "1b", 0.5106, 0.5, 0.5643], ["O", "1b", 0.6831, 0.5, 0.1734], ["O", "1b", 0.7598, 0.5, 0.4514], ["O", "1b", 0.8141, 0.5, 0.7432], ["O", "1b", 0.978, 0.5, 0.1057]], "relaxed_in": "r²SCAN+U+rVV10 (U = 1 eV on V)", "starting_structure": "a calculated one from the Materials Project"}, "values": {"mean_charges_e": {"Mg": 1.77, "V": 2.29, "O": -1.0}, "charges_of_unlike_sites_e": {"V1": 2.29, "V2": 2.31, "V3": 2.29, "V4": 2.22, "V5": 2.27, "V6": 2.33, "V7": 2.33, "V8": 2.26, "O1": -1.19, "O2": -0.71, "O3": -1.2, "O4": -1.0, "O5": -1.11, "O6": -0.93, "O7": -0.73, "O8": -1.14, "O9": -0.85, "O10": -1.14, "O11": -0.94, "O12": -1.13, "O13": -0.8, "O14": -1.14, "O15": -0.71, "O16": -0.94, "O17": -1.11, "O18": -0.83, "O19": -1.15, "O20": -1.29}, "mean_basin_volumes_Å3": {"Mg": 5.1, "V": 6.9, "O": 14.5}}, "ground_state": {"method": "r²SCAN+U+rVV10", "program": "our DFT code", "energy_above_hull_meV_per_atom": 56, "magnetic_order": "ferromagnetic", "kind_of_order_is_decided_in_this_method": false}, "notes_on_the_results": {"notes": ["The remaining notes are on the crystal's structure and ground state.", "The crystal's relaxation moved far from the starting structure.", "The crystal's strongest bonds, judged by their lengths, formed layers before its relaxation, and now form a three-dimensional network.", "The magnetic order is undecided, since the lowest states are too close to rank with confidence.", "The ground state's Fermi level lies about 0.9 eV above a gap of about 1.3 eV, with 2 electrons between them for every 29 atoms.", "The crystal comes out as a metal with its U, which suits insulators: a U favours moments, and an order of charges or orbitals that would open a gap can be missed."]}, "run_times": {"this_property": ["Our DFT code, r²SCAN+U+rVV10 single point with Bader charges (29 atoms, 320 k-points, spin-polarised): 4.2 min on 16 vCPUs (AMD EPYC)."]}}